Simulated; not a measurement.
{"formula": "Cs2RhBr5", "space_group": "I4mm", "property": "refractive index and optical absorption", "method": {"name": "r²SCAN+rVV10 by independent particles, moved to HSE06's gap, without excitons, local fields, phonons or spin–orbit coupling", "program": "dft"}, "notes": ["The onsets share the error of HSE06's gap. In our tests on 13 compounds of Ru, Rh or Os without moments, to which it gave under 2.3 eV, HSE06's gap was always wider than the measured one, by 0.35 eV on average.", "Coordinates of k are in the reciprocal axes of the conventional cell."], "caution": "Some of these results are doubtful; see the notes after them.", "structure": {"cell": {"a": 7.663, "c": 9.957}, "sites": [["Cs", "4b", 0, 0.5, 0], ["Rh", "2a", 0, 0, 0.2317], ["Br", "2a", 0, 0, 0.9929], ["Br", "8c", 0.2281, 0.2281, 0.2497]], "relaxed_in": "r²SCAN+rVV10", "starting_structure": "a calculated one from the Alexandria database"}, "values": {"refractive_index_at_long_wavelengths": 1.92, "electronic_permittivity": 3.68, "refractive_index_at_589_nm": 2.11, "refractive_index_at_589_nm_by_polarisation": {"across c": 2.2, "along c": 1.9}, "birefringence_at_long_wavelengths": 0.145, "birefringence_at_589_nm": 0.3, "abbe_number": null, "onset_of_direct_absorption_at_1_per_μm_eV": 2.14, "onset_above_band_gap_eV": 0.1, "onset_of_direct_absorption_at_10_per_μm_eV": 3.27, "direct_absorption_at_589_nm_per_μm": 0.71, "efficiency_of_an_ideal_solar_cell_0.5_μm_thick_by_direct_absorption_percent": 16.4}, "ground_state": {"method": "r²SCAN+rVV10", "program": "dft", "energy_above_hull_meV_per_atom": 105, "magnetic_order": "none"}, "notes_on_the_results": {"notes": ["The shift to HSE06's gap, of 1.17 eV, is probably set by d or f levels. It would then be false for the other transitions, and this spectrum far from the real one.", "Every transition is moved up by 1.17 eV, which makes the least direct gap 2.07 eV, as in HSE06. The band gap in HSE06 is 2.04 eV, and without phonons nothing is absorbed between the two.", "The transition across r²SCAN+rVV10's least direct gap, at the zone-boundary point k = (0, 0, 1), is weak: its Kane energy 2|p|²/m is 0.06 eV, as a mean over polarisations (0.09 across c and 0.00 along c). That is summed over the 2 transitions within about 0.03 eV of the lowest. The first transition at that point whose mean Kane energy is 1 eV or more lies 2.67 eV higher.", "Some polarisation reaches 1 per μm at 2.10 eV, and at 2.44 eV all of them do, a spread of 0.34 eV. By axis, it is first reached at 2.10 eV across c and 2.44 eV along c.", "Up to 9 eV, the mean ε₂, smoothed by 0.1 eV, has peaks of 1.0 at 2.5 eV, 2.5 at 3.6 eV, 2.7 at 4.8 eV and 5.5 at 6.0 eV.", "Light of 589 nm lies above the direct gap, so the index there is the real part of a complex one, which we haven't tested and which can change fast with the wavelength. The mean index rises by 0.0413 from 656 to 486 nm, for an Abbe number of 26.8, which doesn't count, since the crystal absorbs at or near those wavelengths.", "Sunlight (AM1.5G) offers 13.7 mA/cm² above the band gap of 2.04 eV, of which a film 500 nm thick on a mirror, with no reflection at its front, absorbs 10.3. With only the radiative loss of a perfect absorber with that gap, a film's efficiency would be 16.4%. That is as uncertain as the absorption near the edge.", "The shift exceeds the gap that it corrects, so the strength of the absorption near the edge is uncertain.", "Spin–orbit coupling, which is left out, narrows the least direct gap by 0.11 eV, and may move the onsets by as much.", "The remaining notes are on the crystal's structure and ground state.", "In our tests on compounds of Rh, Ir, Pd, Pt or Au with oxygen or a halogen, so narrow a gap in r²SCAN+rVV10 was typically 45 to 65% narrower than HSE06's, which may itself be too wide."], "on_the_method": {"known_error": "In our test on pyrite, in which so large a shift was set by d levels, this method put the edge of absorption over 1 eV too high."}}, "run_times": {"this_property": ["HSE06 single point with band energies (8 atoms, 75 k-points, bands at 5 k-points): 13 s on 16 vCPUs (AMD EPYC).", "r²SCAN+rVV10 single point with independent-particle optics (8 atoms, 5×5×5 k-mesh, 90 bands, k·p interpolation between the k-points): 59 s on 4 vCPUs (Intel Xeon).", "r²SCAN+rVV10 single point with independent-particle optics (8 atoms, 5×5×5 k-mesh, 1 k-point for the optics, 20 empty bands): 35 s on 4 vCPUs (Intel Xeon).", "Together these used 9.7 vCPU-minutes."]}}